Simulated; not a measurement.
{"formula": "SrGa2", "space_group": "P6/mmm", "property": "electron–phonon coupling and superconductivity", "method": {"name": "Harmonic phonons and their coupling to the electrons by linear response in r²SCAN, without spin–orbit coupling, and then the isotropic Eliashberg equations, with an assumed μ* of 0.13, the conventional value (arXiv:cond-mat/9604124), which we take at the phonons' root mean square energy", "program": "dft", "known_error": "In our tests on 39 superconductors it gave 0.3 to 5.5 times the measured transition temperature, and typically 1.3 times, on 20 its λ was typically 1.5 times the value inferred from experiment, and a few metals that hardly superconduct, or don't, got transitions of up to 12 K."}, "notes": ["The mesh of phonons stands for a supercell 13 Å wide. The electrons' smearing of 0.4 eV, with which the phonons were calculated, can hide a weak charge-density wave. For the sums over the Fermi surface, the phonons and their coupling were interpolated onto a much denser mesh.", "The anisotropic transition temperature is from equations that let the gap vary over the Fermi surface, and follow the density of states away from the Fermi level.", "A transition temperature of zero means that none was found down to 0.1 K."], "caution": "Some of these results are doubtful; see the notes after them.", "values": {"electron_phonon_coupling_lambda": 0.35, "lambda_by_the_element_that_moves": {"Sr": 0.12, "Ga": 0.23}, "three_lowest_branches_share_of_lambda_percent": 45, "most_strongly_coupled_share_of_the_zone_that_gives_half_of_lambda_percent": 34, "superconducting_temperature_K": 0.0, "superconducting_temperature_at_other_mu_star_K": {"0.10": 0.26, "0.16": 0}, "superconducting_temperature_anisotropic_K": 0.16, "sommerfeld_coefficient_with_phonon_enhancement_mJ_per_K2_per_mol_of_formula_units": 3.7, "states_of_both_spins_at_fermi_level_per_eV_per_atom": 0.39, "plasma_energy_eV": 3.9, "root_mean_square_fermi_speed_1e6_m_per_s": 0.62, "coupling_weighted_logarithmic_mean_phonon_energy_meV": 13, "coupling_weighted_root_mean_square_phonon_energy_meV": 16, "lambda_times_mean_square_phonon_energy_meV2": 91, "phonon_energy_below_which_half_of_lambda_lies_meV": 12, "highest_phonon_energy_meV": 28}, "structure": {"cell": {"a": 4.313, "c": 4.78}, "sites": [["Sr", "1a", 0, 0, 0], ["Ga", "2d", "1/3", "2/3", 0.5]], "relaxed_in": "r²SCAN", "starting_structure": "a calculated one from the Materials Project"}, "ground_state": {"method": "r²SCAN", "program": "dft", "energy_above_hull_meV_per_atom": 0, "magnetic_order": "none"}, "notes_on_the_results": {"notes": ["With an eighth of the points on the mesh for the Fermi surface, λ comes out 4% lower. The full mesh's density of states is within 3% of the converged one. The phonons' own mesh wasn't refined. The phonons were calculated directly at none of the wavevectors that would double the primitive cell, so an instability there could be missed.", "The remaining notes are on the crystal's structure and ground state.", "Learned potentials relaxed some other structures of this formula and put them higher, and DFT didn't calculate them, so one may still be lower."]}, "run_times": {"this_property": ["r²SCAN single point (3 atoms, 135 k-points): 6 s on 4 vCPUs (Intel Xeon Platinum 8488C).", "r²SCAN relaxation, 2 runs (3 atoms, 4 steps): 7 s (648 k-points) and 27 s (3,584 k-points) on 4 vCPUs.", "r²SCAN DFPT electron–phonon coupling with its ground state, Boltzmann resistivity and Eliashberg equations (3 atoms, 9×9×9 k-mesh, 3×3×3 q-mesh, 22×22×22 fine k- and q-mesh): 9.8 min on 16 vCPUs (AMD EPYC).", "Together these used 2.7 vCPU-hours."]}}